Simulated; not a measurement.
{"formula": "C17H13FO2", "space_group": "P-1", "property": "orbital make-up of the electronic states", "method": {"name": "r²SCAN+rVV10, with Löwdin's projections of the states", "program": "our DFT code", "known_error": "In our tests on 61 crystals, our DFT code and VASP agreed within 0.05 eV on a centre and 1 point on a share nine times in ten, but another choice of orbitals often changes a share by 10 to 60% of itself, and typically moves a centre by 0.1 eV, or by 0.3 for an early metal's d and 0.7 for a metal's p."}, "notes": ["Our DFT code projects the states on free atoms' orbitals, made orthogonal by Löwdin's method, and our own script averages over energy, so counts and shares are approximate.", "A shell's centre is the mean energy of the middle 80% of its filled states, over all its element's atoms, and its marks are the means around their 10% and 90% points. Its count includes its share of the bonds, so a formally empty shell has one too.", "Energies are from the valence-band top, and states are counted down to −12 eV. A shell may have gaps between its marks, so its centre is a mean and needn't be a level. Weight in a distant band can pull a mark far out, and the centre too.", "The shares of the highest filled and the lowest empty state are means over any states that are degenerate with them. Those within 0.3 eV can differ, since a flatter band nearby can outweigh that state.", "The rest of the states lies in shells that aren't named, such as most elements' outer s, or in no orbital, as between the atoms.", "The remaining notes are on the crystal's structure and ground state.", "In a crystal of molecules, the gap in r²SCAN+rVV10 was typically 35 to 45% narrower than by G₀W₀ in our tests."], "caution": "Some of these results are doubtful; see the notes after them.", "structure": {"cell": {"a": 6.564, "b": 7.825, "c": 12.097, "alpha": 84.03, "beta": 80.85, "gamma": 81.72}, "sites": [["C", "2i", 0.0132, 0.4885, 0.2787], ["C", "2i", 0.0428, 0.7501, 0.8361], ["C", "2i", 0.0805, 0.7153, 0.3888], ["C", "2i", 0.0865, 0.3753, 0.1913], ["C", "2i", 0.0889, 0.747, 0.9454], ["C", "2i", 0.1149, 0.8776, 0.7555], ["C", "2i", 0.1189, 0.2799, 0.5528], ["C", "2i", 0.149, 0.604, 0.3019], ["C", "2i", 0.1885, 0.5039, 0.6591], ["C", "2i", 0.2065, 0.8654, 0.9739], ["C", "2i", 0.2298, -0.0012, 0.783], ["C", "2i", 0.254, 0.3895, 0.5776], ["C", "2i", 0.2742, 0.9889, 0.8916], ["C", "2i", 0.2818, 0.3832, 0.1301], ["C", "2i", 0.3479, 0.6072, 0.2373], ["C", "2i", 0.3638, 0.1707, 0.4002], ["C", "2i", 0.412, 0.4993, 0.1526], ["H", "2i", 0.0327, 0.6501, 1.0093], ["H", "2i", 0.0762, 0.8836, 0.6712], ["H", "2i", 0.1444, 0.8999, 0.4643], ["H", "2i", 0.2421, 0.8637, 0.0584], ["H", "2i", 0.2817, 0.1014, 0.7224], ["H", "2i", 0.2956, 0.586, 0.6779], ["H", "2i", 0.3365, 0.2957, 0.0647], ["H", "2i", 0.3679, 0.3018, 0.36], ["H", "2i", 0.3668, 0.0805, 0.3375], ["H", "2i", 0.4121, 0.3818, 0.5341], ["H", "2i", 0.4477, 0.6962, 0.2552], ["H", "2i", 0.4352, 0.4986, 0.8967], ["H", "2i", 0.4969, 0.1337, 0.4457], ["O", "2i", 0.1721, 0.1598, 0.4747], ["O", "2i", 0.2157, 0.8182, 0.4115], ["F", "2i", 0.3846, 0.1081, 0.918]], "relaxed_in": "r²SCAN+rVV10", "starting_structure": "a measured one from the Crystallography Open Database"}, "values": {"filled_shells": {"C 2p": {"electrons_per_atom": 2.8, "centre_eV": -5.46, "lower_mark_eV": -10.1, "upper_mark_eV": -1.5}, "H 1s": {"electrons_per_atom": 0.7, "centre_eV": -6.41, "lower_mark_eV": -10.4, "upper_mark_eV": -3.6}, "O 2p": {"electrons_per_atom": 4.4, "centre_eV": -5.7, "lower_mark_eV": -9.8, "upper_mark_eV": -2.2}, "F 2p": {"electrons_per_atom": 5.3, "centre_eV": -6.58, "lower_mark_eV": -9.8, "upper_mark_eV": -3.8}}, "shares_within_0.3_eV_of_the_valence_band_top_percent": {"C 2p": 79, "O 2p": 18, "H 1s": 1, "the rest": 2}, "shares_within_0.3_eV_of_the_conduction_band_bottom_percent": {"C 2p": 92, "O 2p": 2, "H 1s": 1, "the rest": 5}, "shares_of_the_highest_filled_state_percent": {"C 2p": 85, "O 2p": 13, "H 1s": 1, "the rest": 2}, "shares_of_the_lowest_empty_state_percent": {"C 2p": 93, "O 2p": 2, "the rest": 4}}, "ground_state": {"method": "r²SCAN+rVV10", "program": "our DFT code", "energy_above_hull_meV_per_atom": 211, "magnetic_order": "none"}, "notes_on_the_results": {"notes": ["What a shell has below the lowest energy that is counted, as in the 2s bands of N, O and F, is left out, so its count can be short. That limit may run through a band here, so the marks and centres of C 2p and H 1s may depend on it."]}, "run_times": {"this_property": ["Our DFT code, r²SCAN+rVV10 single point with density of states (66 atoms, 48 k-points, 315-point k-mesh for the density of states): 85 s on 16 vCPUs (AMD EPYC)."]}}